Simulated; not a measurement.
{"material": "amorphous Sc₀.₇Zr₀.₃O₁N₀.₄₃ on Ge", "family": "amorphous insulators on silicon, germanium and other cubic channels", "design": {"channel": "Ge", "host": "Sc", "guest": "Zr", "share": 0.3, "nitrogen": 0.3}, "what": "band alignment of amorphous Sc₀.₇Zr₀.₃O₁N₀.₄₃ and Ge(001), as the mean of 10 stacks", "method": "A stack is periodic, with two abrupt interfaces on Ge(001), and has no native oxide, interlayer, hydrogen or fixed charge. The insulator has just enough extra anions to take the electrons of the faces' cut bonds. The insulator was melted and quenched between the faces by the learned potential PET-MAD, with every mass set to 25 u, under restraints that keep the channel whole, its back bonds free of anions, the anions apart and the film unpolarised. Then r²SCAN relaxed it for up to about eight steps at one k-point, with the channel's inner planes held, and lined up the two sides by the potentials at their atoms. The insulator's edges are medians over 6 cells of the glass alone, which PET-MAD quenched and r²SCAN relaxed. They are from PBE0 with 1/ε∞ of exact exchange, in one snapshot of PET-MAD's zero-point and 300 K vibrations. The channel's edges are HSE06's at r²SCAN's lattice, with the valence edge raised as spin–orbit coupling raises r²SCAN's. The code is our DFT code, but for the channel's lattice and spin–orbit shift and the glass's ε∞, which are VASP's. The optical permittivity is from r²SCAN in VASP.", "check_against_measurements": {"summary": "This method failed its check, against internal photoemission from one group on 12 channels and photoemission from seven groups on silicon. Between channels, a change in the insulator's conduction edge over the channel's valence edge was 0.68 eV off (root mean square), where 0.5 was allowed and predicting no change gives 0.70. A change of insulator was 0.69 eV off for electrons, against 0.64, and 0.87 for holes, against 0.92. Without silica, both were about twice as far off as predicting no change. Against internal photoemission, the conduction edges of insulators other than silica lay 0.5 eV too low on silicon, on average, and 0.5 eV too high on germanium. Barriers for holes were 0.7 eV too high on average, and Al₂O₃'s and HfO₂'s on silicon 0.9 to 2.3 eV too high. Nine of the alloy channels weren't compared, SiGe among them. The channel's gap, which the barrier for electrons subtracts, is unchecked, as are the density, the permittivity and the bonds.", "properties": {}}, "caveats": ["The potential feels no long-range field, and it sets where the ions near the interface end up, and so the interface's dipole. Melting eight pairs again in r²SCAN moved their mean barriers by up to 0.7 eV, and the standard errors leave that out.", "A stack has a gap if r²SCAN gives it over 0.3 eV at its one k-point. The others are averaged in, and the mean is unsound if they are the majority.", "By our own rule, a cell is partly crystallised if its cations' strongest Bragg peak is over half a perfect crystal's. Glassy ones have 0.15 to 0.4 of it, and some lie between.", "The hybrid's gaps of these glasses can miss those of real films by about 2 eV either way. Silica's is 9.9 eV against a measured 8.9 (Afanas'ev and Stesmans, 2000)."], "percent_of_stacks_with_a_gap": 50.0, "channel_gap_ev": 0.618, "values": {"electron_barrier_ev": 1.889, "hole_barrier_ev": 1.379, "insulator_gap_ev": 3.886, "density_g_cm3": 4.227, "optical_permittivity": 5.206}, "standard_errors_of_sampling": {"electron_barrier_ev": 0.085, "hole_barrier_ev": 0.088, "insulator_gap_ev": 0.091, "density_g_cm3": 0.072, "optical_permittivity": 0.1}, "standard_deviation_between_stacks_ev": 0.199, "with_the_glass_edges_from": {"r2scan": {"electron_barrier_ev": 1.433, "hole_barrier_ev": 0.858}, "hse06": {"electron_barrier_ev": 1.811, "hole_barrier_ev": 1.345}, "dielectric_dependent_pbe0_at_rest": {"electron_barrier_ev": 1.954, "hole_barrier_ev": 1.461}}, "partly_crystallised_but_counted_with_the_rest": {"stacks": "0 of 10", "cells_of_the_glass": "1 of 6"}, "definitions": "The barrier for holes is the channel's valence edge less the insulator's, and that for electrons is the insulator's conduction edge less the channel's. By our own rule, the glass's valence edge passes over one filled level for every 20 anions, which in oxides usually puts it 0.2 to 0.7 eV under the highest, and with nitrogen can put it further. Its conduction edge passes over up to as many empty levels that are spread over fewer than ten atoms.", "run_times": ["r²SCAN and HSE06 on the channel's crystal in our DFT code (8 atoms): 44 s on 16 vCPUs (Intel Xeon).", "melt, quench and vibrations of the glass with PET-MAD, 6 runs (107 atoms): 823 to 3,523 s each on 4 vCPUs (AMD EPYC, Intel Xeon).", "r²SCAN relaxation of the glass in our DFT code, 6 runs (107 atoms): 228 to 383 s each on 16 vCPUs (AMD EPYC, Intel Xeon).", "levels of the glass in our DFT code, once with HSE06 and twice with dielectric-dependent PBE0, 6 runs (107 atoms): 353 to 442 s each on 16 vCPUs (AMD EPYC, Intel Xeon).", "melt and quench of the insulator on the channel with PET-MAD, 10 runs (231 atoms): 633 to 2,137 s each on 16 vCPUs (AMD EPYC, Intel Xeon).", "r²SCAN relaxation of the stack in our DFT code, 10 runs (231 atoms): 334 to 1,111 s each on 16 vCPUs (AMD EPYC, Intel Xeon)."]}